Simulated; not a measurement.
{"film": "amorphous In–Ga–Zn oxide (In:Ga:Zn = 1:1:4)", "defect": "one Cl in place of an O", "series": "Cl atoms in place of O in amorphous In–Ga–Zn oxide (In:Ga:Zn = 1:1:4), from site to site", "method": "Plane-wave PAW DFT in our DFT code, at the one k-point (¼, ¼, ¼) and at the film's own fixed lattice. r²SCAN found the structures, with the middle of a smooth cutoff at 330 eV in the searches and then at 540 eV. HSE06, DD-PBE0 and HISS are single points at those structures, at 510 eV. DD-PBE0 has 1/ε∞ = 0.272 of exact exchange, by the film's calculated ε∞, and HISS is a double range-separated hybrid. An even number of electrons was relaxed without spin, and then tested for a lower magnetic state in r²SCAN, but not in the hybrids. \"HSE06, relaxed\" is no single point, but has each structure converged again in HSE06. At each charge DFT relaxed starting structures about the site. Where a first round of those gave a form of the wanted sort, with an even number of electrons, a learned potential proposed more. The lowest form of that sort was taken, which needn't be the lowest in the cell. Where hops were searched, it then settled, step by step, into any lower minimum that it reaches with its charge kept, either over less than 0.2 eV or, if that minimum is no hop away, by a way no higher than its lowest hop. The film wasn't annealed about it. At +1 it's the ion Cl⁻ at the chosen O's site, or within 2.5 Å of it. At −1, r²SCAN searched for a form that traps two further electrons on metals, of which one lies within 4.2 Å of that site or of the ion. Where there is none, or the level (+1/−1) lies over the conduction edge, it's a shallow donor as far as this search shows, and any such trap is at most metastable. Its starts had the ion at or beside its site, so that form and level are for an ion that has had no time to diffuse away. Parting into a neutral vacancy and a distant ion is often lower, and is estimated apart, where both were calculated. That adds the vacancy's formation energy to that of the added ion that is its cell's lowest in r²SCAN, with no interaction or barrier. Charge 0 wasn't searched, since all three traps of one electron that we tested gave it to the band in a larger cell. A formation energy has the Fermi level at the same method's conduction edge, counts Cl from ½Cl₂ and O from ½O₂ at rest, and has Kumagai and Oba's correction for a charge's images. A level (q/q′) is the Fermi level at which those charges' lowest forms tie. Unless they say otherwise, levels are counted from the same method's conduction edge in the perfect cell, with its atoms at rest, so a positive one is in the band. The valence edge is that cell's highest filled level, and a level under it means that the holes would rather be in the band. Two charges' forms may lie at different places, and what is calculated from both then includes the energy of that move. The edges are from a 2×2×2 mesh through Γ. Electrons that spread over more than a quarter of the atoms are the band's, and give no value. Atoms' charges and spins, lengths and harmonic wavenumbers are r²SCAN's, the last with all but the defect's own atoms held. A free energy adds the ideal gases, those atoms' modes and an O₂'s spin states, less the chosen O's three modes for each O of the film that those atoms include or replace, and no other change in the film's vibrations or edges. To see whether the glass itself had relaxed, each of r²SCAN's forms was undone and relaxed, which can miss a gain. A form one hop away wasn't, and may include one. It's the end of a hop that was recorded, and others may end lower. In, Ga and Zn count as bonded to O, F or N within 2.65, 2.35 and 2.5 Å, and to Cl within 0.35 more. Two anions are bonded within 2.1 Å, or 2.3 with Cl. A metal's count of O leaves out an added O₂. Its bond to O is broken or made if it passes that length by 0.15 Å on both sides. Coordinates are in Å from the middle of the defect's anions, or from the O that has most of a lone hole, as are a form's distances to the chosen site and to other forms. The film's change leaves out any atom that is added or taken out, with its bonds.", "film's_making": "The film is modelled by 6 cubic, periodic and stoichiometric cells of 156 atoms, with no surface and no hydrogen of their own. A learned potential cooled each from a melt, at 10 K/ps from 1,900 to 700 K, at no pressure. 2 more of this film's cells were dropped for beginning to crystallise. r²SCAN relaxed the cells to zero pressure, though a cube keeps a shear stress of about 1 GPa, and aged them: it put a vacancy (neutral, and +2) or a proton at each O, or a hydride beside each metal atom, relaxed, undid that and relaxed again, and kept any form that was over 0.04 eV lower with no O–O or metal–metal bond. A wider search can still find lower ones. A sputtered or ALD film isn't made so, and its structure may differ.", "known_errors": "At 30 sites of ten such defects in three compositions, r²SCAN's search was repeated with up to twice the starts and other random shakes. Of their 55 forms, 51 kept their energy within 0.05 eV. The other four differed by 0.3 to 0.5 eV (20 to 35% of r²SCAN's mean gap), two each way, so a search can miss a lower form. The two that fell were among the five traps beside F or Cl, so the level (+1/−1) may well be too high, there by 0.15 eV. In cells four times as large, relaxed again in r²SCAN at the lower cutoff and with no new search, 55 formation energies moved by 0.13 eV, and 39 levels by 0.12 (root mean squares; both about 9% of that gap). Those of charged added O, of two holes and of two trapped electrons moved by up to 0.5. At the same structures, 16 r²SCAN levels differed in VASP by 0.04 eV, and 47 formation energies by 0.08 (root mean squares; 3 and 6% of that gap). At 15 sites this defect's formation energy at +1 was higher there, by 0.13 eV (9%) on average, for a reason that we haven't traced. From each method's conduction edge, 27 two-electron levels of added O, and of N, F or Cl in an O's place, lay on average 0.60 eV higher in r²SCAN than in the RPA with G₀W₀'s edge, and 0.42 higher in HSE06 (20 and 14% of G₀W₀'s gap). DD-PBE0's and HISS's differed from the RPA's by 2 and 4% of it (root mean squares).", "lab_check": "No energy or level of this defect in an amorphous film was compared with a measurement, so those and their trends with composition are unchecked. In crystals, the enthalpies of making ZnCl₂, GaCl₃ and InCl₃ from their metals' oxides and Cl₂, with O₂ given off, were compared with measured ones, at 298 K and with r²SCAN's harmonic modes. HSE06's were 0.06 eV off for each Cl (a root mean square; 25% of these small enthalpies), within our bar of 0.2 eV, r²SCAN's 28%, DD-PBE0's 24% and HISS's 9%. HSE06's changes between metals were off by 12% of the measured changes, within our bar of 50%. None has dispersion, which would lower these open crystals, so errors may cancel there. HSE06's gap of amorphous InGaZnO₄ is 21% under measured ones, and DD-PBE0's and HISS's are 8 to 9% over.", "cell": {"atoms": "In12 Ga12 Zn48 O84", "side_Å": 12.52, "film's_density_g/cm³": 5.7}, "site": "cell 4, site 130 (InZn2), an O that was chosen at random, apart from its cell's others, though its defect then led to a lower form of the cell", "that_O_in_the_perfect_film": {"its_metals_(and_how_many_O_each_has)": "Zn at 1.91 Å (4 O), Zn at 1.92 Å (4 O), In at 2.08 Å (6 O)", "Bader_charge_e": -1.29, "electron's_potential_energy_over_the_mean_at_O_eV": 0.62, "atoms_within_3.5_Å_of_it_xyz": "O 0.00 0.00 0.00; Zn -0.21 1.69 0.86; Zn 0.73 0.37 -1.73; In -0.09 -1.71 1.19; O 2.16 -1.66 1.16; Zn 1.97 0.07 2.27; O -0.63 2.02 -2.21; O 1.27 1.89 2.07; O 0.25 -1.11 -2.88; Ga -0.64 -2.38 -1.92; O -1.63 1.43 2.27; O -2.14 -1.69 1.67; O -0.20 -3.19 -0.30; O 0.33 -0.71 3.13; O 2.37 1.53 -1.79; O -2.36 -1.75 -1.65; Zn -3.24 -1.28 0.04"}, "cell's_gap_eV": {"r²SCAN": 1.23, "HSE06": 2.4, "DD-PBE0": 3.3, "HISS": 3.28, "HSE06, relaxed": 2.46}, "calculated_static_permittivity_in_the_correction": 12.2, "charges": [{"charge": "+1", "starting_structures": "26", "it_is": "a chloride ion", "its_anions": [{"atom": "Cl", "its_metals_(and_how_many_O_each_has)": "Zn at 2.28 Å (3 O), Zn at 2.57 Å (3 O), In at 2.91 Å (5 O)", "Bader_charge_e": -0.68}], "from_the_chosen_site_Å": 0.59, "film's_change": {"furthest_move": "O by 1.54 Å", "move_over_0.5_Å": "3 O, 2 Zn and 2 Ga", "bonds_broken": "1 Ga–O and 4 Zn–O", "bonds_made": "1 Ga–O and 3 Zn–O"}, "atoms_within_3.5_Å_xyz": "Cl 0.00 0.00 0.00; Zn 0.00 1.72 1.50; Zn 1.57 -0.10 -2.04; In 0.21 -2.25 1.83; O 0.57 -1.57 -2.53; Ga -0.36 -2.75 -1.48; O -2.06 -2.05 -1.23; O -1.45 1.17 2.72; O 2.42 -1.75 1.46; O 0.28 -3.33 0.12; Zn -2.94 -1.55 0.44; O 2.77 1.26 -1.44; O -0.37 3.33 0.56; O -1.87 -1.98 2.07; O 1.54 1.68 2.58; Zn 2.22 -0.13 2.65", "its_own_atoms'_wavenumbers_cm⁻¹": [274, 147, 97], "formation_energy_eV": {"r²SCAN": 0.25, "HSE06": 0.5, "DD-PBE0": 0.86, "HISS": 0.78, "HSE06, relaxed": 0.53}, "of_which_the_images'_correction_in_r²SCAN_eV": 0.09, "to_add_for_a_free_energy_eV": {"against": "1 bar of Cl₂ and 0.2 bar of O₂"}}, {"charge": "−1", "starting_structures": "42, of which 21 shared their charge with a band, or had no bond to hold it", "it_is": "a chloride ion, with two electrons trapped near it", "its_anions": [{"atom": "Cl", "its_metals_(and_how_many_O_each_has)": "Zn at 2.44 Å (2 O), In at 2.69 Å (5 O), Zn at 2.78 Å (3 O)", "Bader_charge_e": -0.68}], "trapped_electrons": {"of_the_highest_filled_level": "Zn with 2 O has 16% (and gains 0.59 e), Zn with 3 O has 12% (and gains 0.34 e), Zn with 3 O has 11% (and gains 0.30 e)", "closest_of_those_metals": "Zn–Zn at 2.54 Å, against 3.06 in the perfect film"}, "from_the_chosen_site_Å": 0.47, "film's_change": {"furthest_move": "O by 3.38 Å", "move_over_0.5_Å": "4 O, 3 Zn and 1 Ga", "bonds_broken": "1 Ga–O and 6 Zn–O", "bonds_made": "1 In–O, 1 Ga–O and 3 Zn–O"}, "atoms_within_3.5_Å_xyz": "Cl 0.00 0.00 0.00; Zn 0.51 1.82 1.54; In 0.25 -2.04 1.74; Zn 1.63 -0.08 -2.25; O -1.14 1.22 2.60; Ga -0.36 -2.66 -1.57; O 0.57 -1.53 -2.65; O -2.08 -2.00 -1.33; O -0.41 2.33 -2.15; O 2.35 -1.72 1.34; Zn 2.62 0.44 1.90; O -1.87 -1.92 1.98; Zn -2.95 -1.50 0.36; O 0.08 -3.37 0.09; O 2.68 1.32 -1.58; O -0.40 3.32 0.61", "its_own_atoms'_wavenumbers_cm⁻¹": [213, 182, 125], "trapped_electrons'_Kohn–Sham_level_from_the_conduction_edge_eV": {"r²SCAN": -0.76, "HSE06": -1.5, "DD-PBE0": -2.35, "HISS": -2.1, "HSE06, relaxed": -1.46}, "formation_energy_eV": {"r²SCAN": 2.13, "HSE06": 2.11, "DD-PBE0": 1.74, "HISS": 2.07, "HSE06, relaxed": 2.08}, "of_which_the_images'_correction_in_r²SCAN_eV": 0.1, "to_add_for_a_free_energy_eV": {"against": "1 bar of Cl₂ and 0.2 bar of O₂"}}], "between_the_charges'_forms_in_r²SCAN_Å": {"+1 and −1": 0.1}, "levels_from_the_conduction_edge_eV": {"(+1/−1)": {"r²SCAN": 0.94, "HSE06": 0.8, "DD-PBE0": 0.44, "HISS": 0.65, "HSE06, relaxed": 0.78}}, "stablest_of_these_charges_at_the_conduction_edge,_before_any_hop": {"r²SCAN": "+1", "HSE06": "+1", "DD-PBE0": "+1", "HISS": "+1", "HSE06, relaxed": "+1"}, "those_methods_agree_on_it": true, "notes": ["Adding this defect and undoing it lowered the cell by 0.39 eV in r²SCAN, so the search began again from the lower cell, in which the chosen O may have moved, and all values are counted from that.", "At charge +1, this is the form into which it settled while its hops were searched, 0.19 eV under the first search's lowest in r²SCAN. ", "At charge +1, the film doesn't go back once the defect is undone, but in r²SCAN stays 0.44 eV over where it began.", "At charge −1, the film doesn't go back once the defect is undone, but in r²SCAN stays 0.67 eV over where it began.", "In r²SCAN, HSE06, DD-PBE0, HISS and relaxed HSE06 it's a shallow donor here, unless the ion can leave its site behind, and this form at −1 is at most metastable."], "note_on_the_runs": "A run of rough relaxations has up to four, with the time of all and the steps of the longest.", "run_times": ["rough r²SCAN relaxations of a search, in our DFT code, 79 runs (156 atoms): 74 to 2,137 s each on 4 vCPUs (AMD EPYC, AMD EPYC 9755, Intel Xeon).", "relaxations with a learned potential, and not DFT, 2 runs (156 atoms): 5 to 7 s each on one shared H100.", "r²SCAN relaxation and single point, in our DFT code, 7 runs (156 atoms): 138 to 302 s each on 8 vCPUs (AMD EPYC, AMD EPYC 9755).", "single points in HSE06, DD-PBE0, HISS, with the search for lower states, in our DFT code, 4 runs (156 atoms): 38 to 65 s each on one H100.", "HSE06 relaxation and single point, in our DFT code, 4 runs (156 atoms): 26 to 27 s each on one H100.", "r²SCAN force constants by finite differences, in our DFT code, 4 runs (156 atoms): 178 to 359 s each on 8 vCPUs (AMD EPYC, AMD EPYC 9755, Intel Xeon).", "the molecule Cl₂ in each method, with its modes, in our DFT code (2 atoms): 453 s on 8 vCPUs (Intel Xeon).", "the molecule O₂ in each method, in our DFT code (2 atoms): 50 s on one H200.", "rough r²SCAN relaxations of a search, in our DFT code (156 atoms): 9 s on one H200.", "single points in r²SCAN, HSE06, DD-PBE0, HISS, with the search for lower states, in our DFT code (156 atoms): 2,298 s on 32 vCPUs (AMD EPYC).", "single points in HSE06, with the search for lower states, in our DFT code (156 atoms): 895 s on 32 vCPUs (Intel Xeon).", "r²SCAN relaxation and single point, in our DFT code (156 atoms): 16 s on one H200."]}